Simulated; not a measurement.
{"formula": "Cs2K2HgAs2", "space_group": "R-3m", "property": "spin–orbit splittings at the band edges", "method": {"name": "r²SCAN with spin–orbit coupling", "program": "dft", "known_error": "In our tests on 11 semiconductors with no atom heavier than tellurium, r²SCAN's split-off energies were typically 5% under the measured ones (in Carrier and Wei, arXiv:cond-mat/0403409), while its gaps are usually too narrow, and its spin splittings have had only one test against measurement (Sakano et al., arXiv:1205.3005)."}, "notes": ["The bands, and so the gap, were made self-consistent with spin–orbit coupling, with no atom moved.", "The crystal has an inversion, which with time reversal keeps every level twofold, so no band's spins are split.", "Coordinates of k are in the reciprocal axes of the conventional cell.", "The remaining notes are on the crystal's structure and ground state.", "Without spin–orbit coupling, a narrow gap in r²SCAN+rVV10 of a compound of Sb, Te, Hg or Tl can be too wide as well as too narrow."], "values": {"r²SCAN_gap_without_the_coupling_eV": 1.01, "r²SCAN_gap_with_the_coupling_eV": 1.01, "valence_top_at": "zone-boundary point k = (0.5, 0, 0.5)", "conduction_bottom_at": "Γ", "valence_spin_splitting_meV": 0, "valence_spin_splitting_coefficient_α_eV_Å": 0, "conduction_spin_splitting_meV": 0, "conduction_spin_splitting_coefficient_α_eV_Å": 0}, "structure": {"cell": {"a": 5.83, "c": 29.965}, "sites": [["Cs", "6c", 0, 0, 0.2045], ["K", "6c", 0, 0, 0.3821], ["Hg", "3a", 0, 0, 0], ["As", "6c", 0, 0, 0.0827]], "relaxed_in": "r²SCAN+rVV10", "starting_structure": "a calculated one from the Open Quantum Materials Database"}, "ground_state": {"method": "r²SCAN+rVV10", "program": "dft", "energy_above_hull_meV_per_atom": 12, "magnetic_order": "none"}, "notes_on_the_results": {"notes": ["Without the coupling, neither edge is a threefold level that lies clear of the other bands, so no split-off energy is given."]}, "run_times": {"this_property": ["r²SCAN single point, 2 runs (7 atoms): 10 s (32 k-points) and 20 s (196 k-points) on 4 vCPUs (Intel Xeon).", "r²SCAN single point with band energies, 2 runs (7 atoms, 32 k-points): 15 s (bands at 19 k-points) and 38 s (bands at 40 k-points) on 4 vCPUs (Intel Xeon).", "r²SCAN+SOC single point with band energies (7 atoms, 32 k-points, with a search for the band edges over many further k-points): 13 s on 16 vCPUs (Intel Xeon).", "Together these used 9.0 vCPU-minutes."]}}